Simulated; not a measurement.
{"series": "H on the dangling bonds in a stack of HfSiO₄ on Si(001)", "what_changes": "the site", "about": "These values are gathered from the members' own records, and the series may have further members that aren't given here. A pair of members is compared in the methods that have both. The methods disagree on it if two put it in opposite orders, each by more than any stated margin, and it's otherwise too close to tell if one is within that margin. Signs are counted likewise. A percentage is null where the mean size is within the margin. Agreement between methods doesn't show that they're right.", "quantities": [{"quantity": "the binding energy against the free atoms or radicals, in eV, with the Fermi level at mid-gap in Si", "methods_and_checks": ["Plane-wave PAW DFT, with waves that fade out about a cutoff of 510 eV and end at 561, the one k-point (¼, ¼, ¼) and 0.01 eV of Gaussian smearing. The meta-GGA r²SCAN and the screened hybrid HSE06 each relaxed all the atoms, at a fixed lattice. The learned potential PET-MAD proposed the forms. Each defect is in its lowest held charge, and a group such as OH is whole unless a note says otherwise. A layer's band edges are calculated apart, in the same functional on a k-mesh, and lined up by the potential at its inner atoms. They are the bulk material's, and lack a thin layer's confinement, though a monolayer's are those of the lone sheet. A crystal's have r²SCAN's shift from spin–orbit coupling, which nothing else has, and a glass's lie in the tails of its bands. Against 10 measured activation energies of H₂'s reaction with dangling bonds and of the H's loss, with zero-point terms, HSE06 was 0.35 eV off on average (16% of their size). That missed our marks, but beat predicting no change between like cases. The others' mean misses were: HISS 0.36 eV (17%), r²SCAN 0.39 eV (18%). At the Si and Ge of a channel, its barriers counted from H₂ in the gas were on average 0.33 eV too low (21%), and its energies to free an H atom 0.48 eV too high (18%). Some of the measured barriers count from H₂ dissolved in the oxide, which could move that first error by 0.1 eV (6%) either way. Those are all in Si, SiGe, SiC or SiO₂, and no other material's, passivant's or step's energy was checked. r²SCAN's anharmonic X–H stretches were on average 2.6% from 12 measured ones, some of them on free surfaces. That failed our check, as it did no better between like cases than predicting no change. Against 10 measured levels of dangling bonds at Si and SiC under SiO₂, HSE06 was 0.58 eV off on average (28% of the gap). That failed our check, as it did no better between like cases than predicting no change. On Si its +1/0 levels were on average 0.31 eV too low (28%), and its 0/−1 levels 0.13 eV too high (12%). On SiC those of a C adatom over a second-layer C, which may not be the measured centre, were 2.01 eV too high (62%). Against 46 measured levels of main-group defects in bulk crystals, placed in the middle of such stacks' channels, HSE06 gave a value for 43, and was 0.13 eV off on average (7% of the gap). That missed our marks, but beat predicting no change between like cases. Against 24 measured levels of transition metals placed likewise, HSE06 was 0.18 eV off on average (13% of the gap). That passed our check. Against 9 measured levels in insulators, which are less surely assigned, HSE06 gave a value for 7, and was 0.54 eV off on average (8% of the insulator's calculated gap), mostly too low. That missed our marks, but beat predicting no change between like cases. Against 36 measured valence offsets at insulators, HSE06 was 0.73 eV off on average (36% of their size), mostly too low. That missed our marks, but beat predicting no change between like cases. HSE06's isotropic hyperfine couplings were a median of 22% from 9 measured ones. That missed our marks, but beat predicting no change between like cases."], "members": [{"member": "a dangling bond on Si, backed by three Si, at H114, 0.7 Å into the Si from interface 1, the upper (001) face of Si under HfSiO₄", "HSE06": 3.42, "HISS": 3.48, "r²SCAN": 3.43}, {"member": "a dangling bond on Si, backed by three Si, at H126, 0.6 Å into the Si from interface 2, the lower (001) face of Si under HfSiO₄", "HSE06": 3.45, "HISS": 3.51, "r²SCAN": 3.47}, {"member": "a dangling bond on Si, backed by two Si and one O, at H108, 0.7 Å into the Si from interface 1, the upper (001) face of Si under HfSiO₄", "HSE06": 3.54, "HISS": 3.62, "r²SCAN": 3.57}, {"member": "a dangling bond on Si, backed by two Si and one O, at H120, 0.6 Å into the Si from interface 2, the lower (001) face of Si under HfSiO₄", "note": "Bare: In r²SCAN charge −1 lies 1.27 eV lower, by its relaxation alone, once the defect has moved to a site nearby, which isn't counted here.", "HSE06": 3.49, "HISS": 3.58, "r²SCAN": 3.51}], "agreement": {"margin": 0.05, "all methods": {"on_each_member's_sign": {"agree": 4, "disagree": 0}, "on_each_pair's_order": {"agree": 3, "disagree": 0, "too_close_to_tell": 3}}, "HISS against HSE06": {"on_each_member's_sign": {"agree": 4, "disagree": 0}, "on_each_pair's_order": {"agree": 3, "disagree": 0, "too_close_to_tell": 3}, "mean_difference": 0.0725, "mean_absolute_difference_as_percent_of_the_mean_size": 2.1, "mean_absolute_difference_in_changes_between_members_as_percent_of_their_mean_size": 27.5}, "r²SCAN against HSE06": {"on_each_member's_sign": {"agree": 4, "disagree": 0}, "on_each_pair's_order": {"agree": 3, "disagree": 0, "too_close_to_tell": 3}, "mean_difference": 0.02, "mean_absolute_difference_as_percent_of_the_mean_size": 0.6, "mean_absolute_difference_in_changes_between_members_as_percent_of_their_mean_size": 15.0}}}, {"quantity": "the energy that passivation takes up, in eV, with atoms exchanged with their elements and the Fermi level at mid-gap in Si", "methods_and_checks": ["Plane-wave PAW DFT, with waves that fade out about a cutoff of 510 eV and end at 561, the one k-point (¼, ¼, ¼) and 0.01 eV of Gaussian smearing. The meta-GGA r²SCAN and the screened hybrid HSE06 each relaxed all the atoms, at a fixed lattice. The learned potential PET-MAD proposed the forms. Each defect is in its lowest held charge, and a group such as OH is whole unless a note says otherwise. A layer's band edges are calculated apart, in the same functional on a k-mesh, and lined up by the potential at its inner atoms. They are the bulk material's, and lack a thin layer's confinement, though a monolayer's are those of the lone sheet. A crystal's have r²SCAN's shift from spin–orbit coupling, which nothing else has, and a glass's lie in the tails of its bands. Against 10 measured activation energies of H₂'s reaction with dangling bonds and of the H's loss, with zero-point terms, HSE06 was 0.35 eV off on average (16% of their size). That missed our marks, but beat predicting no change between like cases. The others' mean misses were: HISS 0.36 eV (17%), r²SCAN 0.39 eV (18%). At the Si and Ge of a channel, its barriers counted from H₂ in the gas were on average 0.33 eV too low (21%), and its energies to free an H atom 0.48 eV too high (18%). Some of the measured barriers count from H₂ dissolved in the oxide, which could move that first error by 0.1 eV (6%) either way. Those are all in Si, SiGe, SiC or SiO₂, and no other material's, passivant's or step's energy was checked. r²SCAN's anharmonic X–H stretches were on average 2.6% from 12 measured ones, some of them on free surfaces. That failed our check, as it did no better between like cases than predicting no change. Against 10 measured levels of dangling bonds at Si and SiC under SiO₂, HSE06 was 0.58 eV off on average (28% of the gap). That failed our check, as it did no better between like cases than predicting no change. On Si its +1/0 levels were on average 0.31 eV too low (28%), and its 0/−1 levels 0.13 eV too high (12%). On SiC those of a C adatom over a second-layer C, which may not be the measured centre, were 2.01 eV too high (62%). Against 46 measured levels of main-group defects in bulk crystals, placed in the middle of such stacks' channels, HSE06 gave a value for 43, and was 0.13 eV off on average (7% of the gap). That missed our marks, but beat predicting no change between like cases. Against 24 measured levels of transition metals placed likewise, HSE06 was 0.18 eV off on average (13% of the gap). That passed our check. Against 9 measured levels in insulators, which are less surely assigned, HSE06 gave a value for 7, and was 0.54 eV off on average (8% of the insulator's calculated gap), mostly too low. That missed our marks, but beat predicting no change between like cases. Against 36 measured valence offsets at insulators, HSE06 was 0.73 eV off on average (36% of their size), mostly too low. That missed our marks, but beat predicting no change between like cases. HSE06's isotropic hyperfine couplings were a median of 22% from 9 measured ones. That missed our marks, but beat predicting no change between like cases."], "members": [{"member": "a dangling bond on Si, backed by three Si, at H114, 0.7 Å into the Si from interface 1, the upper (001) face of Si under HfSiO₄", "HSE06": -1.15, "HISS": -1.22, "r²SCAN": -1.09}, {"member": "a dangling bond on Si, backed by three Si, at H126, 0.6 Å into the Si from interface 2, the lower (001) face of Si under HfSiO₄", "HSE06": -1.19, "HISS": -1.25, "r²SCAN": -1.13}, {"member": "a dangling bond on Si, backed by two Si and one O, at H108, 0.7 Å into the Si from interface 1, the upper (001) face of Si under HfSiO₄", "HSE06": -1.28, "HISS": -1.36, "r²SCAN": -1.23}, {"member": "a dangling bond on Si, backed by two Si and one O, at H120, 0.6 Å into the Si from interface 2, the lower (001) face of Si under HfSiO₄", "note": "Bare: In r²SCAN charge −1 lies 1.27 eV lower, by its relaxation alone, once the defect has moved to a site nearby, which isn't counted here.", "HSE06": -1.23, "HISS": -1.32, "r²SCAN": -1.17}], "agreement": {"margin": 0.05, "all methods": {"on_each_member's_sign": {"agree": 4, "disagree": 0}, "on_each_pair's_order": {"agree": 3, "disagree": 0, "too_close_to_tell": 3}}, "HISS against HSE06": {"on_each_member's_sign": {"agree": 4, "disagree": 0}, "on_each_pair's_order": {"agree": 3, "disagree": 0, "too_close_to_tell": 3}, "mean_difference": -0.075, "mean_absolute_difference_as_percent_of_the_mean_size": 6.2, "mean_absolute_difference_in_changes_between_members_as_percent_of_their_mean_size": 23.3}, "r²SCAN against HSE06": {"on_each_member's_sign": {"agree": 4, "disagree": 0}, "on_each_pair's_order": {"agree": 3, "disagree": 0, "too_close_to_tell": 3}, "mean_difference": 0.0575, "mean_absolute_difference_as_percent_of_the_mean_size": 4.7, "mean_absolute_difference_in_changes_between_members_as_percent_of_their_mean_size": 7.0}}}]}